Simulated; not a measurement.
{"formula": "Mg2PtCu", "space_group": "I-4m2", "property": "Bader charges", "method": {"name": "r²SCAN, with Bader's analysis of the density", "program": "our DFT code", "known_error": "In our tests on over 100 crystals, our DFT code's and VASP's mean charges of an element differed by 0.01 e in the median, and by about 0.3 e at most, in perchlorates, where our DFT code's match a calculation with all the electrons."}, "notes": ["A Bader charge is not an oxidation state: in a salt it's usually smaller, and in an alloy it also counts how the atoms share the space.", "Our own script averages the atoms' charges, and gives any maximum of the density on a bond between two like atoms of a non-metal or metalloid to those atoms.", "Electrons between the atoms, as in an electride, count as an atom's unless the density has a maximum there.", "The values leave out spin–orbit coupling."], "structure": {"cell": {"a": 3.848, "c": 8.261}, "sites": [["Mg", "2a", 0, 0, 0], ["Mg", "2c", 0, 0.5, 0.25], ["Pt", "2b", 0, 0, 0.5], ["Cu", "2d", 0, 0.5, 0.75]], "relaxed_in": "r²SCAN", "starting_structure": "a calculated one from the Alexandria database"}, "values": {"mean_charges_e": {"Mg": 1.57, "Pt": -2.35, "Cu": -0.79}, "mean_basin_volumes_Å3": {"Mg": 5.6, "Pt": 30.7, "Cu": 19.2}}, "ground_state": {"method": "r²SCAN", "program": "our DFT code", "energy_above_hull_meV_per_atom": 82, "magnetic_order": "none"}, "notes_on_the_results": {"notes": ["The remaining notes are on the crystal's structure and ground state.", "Another structure of this formula, one built by analogy with a form of Mg₂PtAg, in space group Fm-3m, lies 53 meV per atom below the crystal."]}, "run_times": {"this_property": ["Our DFT code, r²SCAN single point with Bader charges (4 atoms, 3,456 k-points): 51 s on 4 vCPUs (Intel Xeon)."]}}